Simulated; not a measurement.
{"formula": "Ni4PdPt3", "space_group": "P4mm", "property": "electric field gradients and quadrupole couplings", "method": {"name": "r²SCAN", "program": "our DFT code", "known_error": "These runs use our DFT code's usual PAW data, as the ground state did."}, "notes": ["The gradients are for atoms at rest. Vzz is the tensor's principal value of largest size. A coupling is the size of eQVzz/h, for the isotope's tabulated quadrupole moment Q (Stone, IAEA, INDC(NDS)-0833, 2021). A site's number counts its element's sites in the structure's order.", "Spin–orbit coupling is left out, which can move the gradients at and beside Pt. In our tests it moved some heavy elements' by next to nothing, and Bi's in Bi₂Se₃ by over half.", "The gradients are those of the magnetic state, whose order, uneven filling of the orbitals or slight distortion can give a site a gradient or an asymmetry that the structure's symmetry forbids. Where it makes a site's atoms differ, the largest is given. An NQR line leaves out the hyperfine field of that order, which would split it.", "The remaining notes are on the crystal's structure and ground state.", "r²SCAN can give a metal moments that are too large, or that the real one lacks, and can choose the wrong order."], "caution": "Some of these results are doubtful; see the notes after them.", "values": {"sites": {"Ni1": {"Vzz_1e21_V_per_m2": 3.78, "asymmetry": 0.0, "isotope": "61Ni", "quadrupole_coupling_size_MHz": 14.8, "highest_NQR_line_MHz": 7.4}, "Ni2": {"Vzz_1e21_V_per_m2": 3.41, "asymmetry": 0.0, "isotope": "61Ni", "quadrupole_coupling_size_MHz": 13.4, "highest_NQR_line_MHz": 6.68}, "Ni3": {"Vzz_1e21_V_per_m2": 0.99, "asymmetry": 0.0, "isotope": "61Ni", "quadrupole_coupling_size_MHz": 3.87, "highest_NQR_line_MHz": 1.94}, "Ni4": {"Vzz_1e21_V_per_m2": 1.4, "asymmetry": 0.0, "isotope": "61Ni", "quadrupole_coupling_size_MHz": 5.49, "highest_NQR_line_MHz": 2.75}, "Pd": {"Vzz_1e21_V_per_m2": 0.72, "asymmetry": 0.0, "isotope": "105Pd", "quadrupole_coupling_size_MHz": 11.4, "highest_NQR_line_MHz": 3.43}, "Pt1": {"Vzz_1e21_V_per_m2": 5.84, "asymmetry": 0.0, "Vzz_axis": "along c"}, "Pt2": {"Vzz_1e21_V_per_m2": 5.62, "asymmetry": 0.0, "Vzz_axis": "along c"}, "Pt3": {"Vzz_1e21_V_per_m2": 3.41, "asymmetry": 0.0, "Vzz_axis": "along c"}}}, "structure": {"cell": {"a": 2.707, "c": 14.228}, "sites": [["Ni", "1a", 0, 0, 0], ["Ni", "1a", 0, 0, 0.2519], ["Ni", "1a", 0, 0, 0.5039], ["Ni", "1b", 0.5, 0.5, 0.6069], ["Pd", "1a", 0, 0, 0.7307], ["Pt", "1b", 0.5, 0.5, 0.1259], ["Pt", "1b", 0.5, 0.5, 0.3775], ["Pt", "1b", 0.5, 0.5, 0.8767]], "relaxed_in": "r²SCAN", "starting_structure": "a calculated one, made by putting other elements into a structure from the Materials Project or the Crystallography Open Database and relaxing it with the learned potential PET-OMat"}, "ground_state": {"method": "r²SCAN", "program": "our DFT code", "energy_above_hull_meV_per_atom": 24, "magnetic_order": "ferromagnetic"}, "notes_on_the_results": {"notes": ["By Löwdin's projections in our DFT code, Pt1's d orbitals hold 9.02 electrons, and dxy + dx²−y² − (dxz + dyz)/2 − dz² is −0.09, with z along the axis of Vzz; Pt2's d orbitals hold 9.04 electrons, and dxy + dx²−y² − (dxz + dyz)/2 − dz² is −0.09, with z along the axis of Vzz; Pt3's d orbitals hold 9.02 electrons, and dxy + dx²−y² − (dxz + dyz)/2 − dz² is −0.09, with z along the axis of Vzz. These counts move charge from anions to cations, so they compare only between sites with like neighbours, and to about 0.03 electron. A positive imbalance makes Vzz more positive, but uneven p orbitals, which aren't counted, often outweigh it.", "The gradient at Pd, Pt1, Pt2 and Pt3 is what is left of large parts that cancel. In our repeats of gradients over 0.3 × 10²¹ V/m² that passed our other checks, our DFT code's and VASP's sizes differed by over a quarter at 3 of 36 sites of Pd.", "The gradient at Ni1, Ni2, Ni3 and Ni4 is less sure than the known error says. In our repeats of gradients over 0.3 × 10²¹ V/m² that passed our other checks, our DFT code's and VASP's sizes differed by over a quarter at 17 of 48 sites of Ni, against 4% of the sites of most other elements.", "At Ni1, Ni2, Ni3, Ni4 and Pd, a coarser mesh of k-points may change the gradient by up to a quarter, or by 0.04 × 10²¹ V/m² where it is small.", "We haven't compared a gradient at Pt1, Pt2 and Pt3 with measurement, so the known error doesn't cover it."]}, "run_times": {"this_property": ["Our DFT code, r²SCAN single point with electric field gradients (8 atoms, 3,528 k-points, spin-polarised): 2.6 min on 16 vCPUs (Intel Xeon).", "Our DFT code, r²SCAN single point with electric field gradients on a coarser k-mesh as a check (8 atoms, 1,734 k-points, spin-polarised): 3.9 min on 4 vCPUs (Intel Xeon).", "Our DFT code, r²SCAN single point (8 atoms, 900 k-points, spin-polarised): 2.3 min on 4 vCPUs (AMD EPYC).", "Together these used 66 vCPU-minutes."]}}